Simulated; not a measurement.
{"what": "The least recoil energy that knocks Cl off a surface, as in sputtering and in the ion step of plasma atomic layer etching", "surface": "bare Mo(110), then modified (added Cl: 12 in the cell, or 14.3 per nm²)", "kick": "It's given to the Cl atom, along the outward normal.", "series": "Other records change the material, its ending, the modifier, its coverage, the kicked atoms or the angle.", "method": "Born–Oppenheimer molecular dynamics in plane-wave PAW DFT, with r²SCAN in VASP, a cutoff of 400 eV and no dipole correction. It has a shifted 2×2 mesh, Gaussian smearing of 0.2 eV, whose free energy it follows, and the PAW files Cl and Mo.", "search": "The kicked atoms are given one common velocity, and the rest start still, at 0 K. Velocity Verlet moves them on VASP's forces, with no thermostat and a time step that keeps each move under about 0.1 Å. As bonds stretch, the electrons are solved again from spin-polarised starts, and a lower state is taken. A trial near the threshold then goes back to about where that state became the lower. The energy that it still gains is added to the outward motion of the kicked atoms and their ligands. A trial ends once the leading atom has turned back, or has come clear, with whatever it carries, by 2.5 Å more than the covalent radii's sum and at least 4 Å, or by 0.8 Å less once it's over the whole slab and pulled by under 0.2 eV/Å. One that does neither in 1.6 ps or 700 steps, or that nears the slab's next image, counts as not leaving. One that is clear counts as leaving if it has energy to spare. That is its kinetic energy along the normal, less the binding that remains and the numerical drift of the total energy, of which a hot molecule, or one with atoms that weren't kicked, is charged only its rise's share. The binding comes from the slab and the fragment calculated apart, each neutral and as it stands. Kicks are tried until one that takes it off and one that doesn't lie within 6%. That assumes that a stronger kick never does less, which can fail where the atom runs into others or can take them with it.", "limits": "This is one site and one direction, and counts only the first flight. What leaves is taken to be neutral, and the electrons stay in their lowest state that was found. Their total spin is free to change, which a real flight may be too quick for, and would then cost more. There are no vibrations, which would spread the threshold, and no spin–orbit coupling, which would lower it for a heavy open-shell atom. It isn't the ion energy at which sputtering begins, since an ion passes on only part of its energy, and that has to be turned outwards.", "check_against_measurements": "Three thresholds in r²SCAN were checked against electron-beam damage. A threshold's largest part is the energy to free an atom, which was checked by 24 elements' cohesive energies, without zero-point or spin–orbit terms. In r²SCAN those are a mean of 0.36 eV (6%) off, and the differences between elements 0.51 eV (25%), of which 94% have the right sign. The three thresholds meet the marks that were set beforehand, but those differences miss theirs, of 20%, so a comparison between elemental solids is rough. Its bonds to other elements weren't checked.", "slab": "Mo₆₀Cl₁₂, over 84 Å². The slab was cut from the bulk crystal, with 5 atomic layers. The lowest 2 are held at the bulk's places. The modified layer is the lowest, in r²SCAN+rVV10 in our DFT code, of those that learned potentials proposed after 21,180 trial structures. A plasma leaves a layer that is less ordered, and often thicker. Its lattice is r²SCAN+rVV10's, from our DFT code. Its free atoms were relaxed in r²SCAN in VASP, to a largest force of 0.03 eV/Å.", "threshold_in_r²SCAN": {"no_threshold": "The search was stopped unfinished, for want of computing time. A kick of 3.374 eV took the Cl off, as Cl₄Mo. The threshold may be much lower."}, "the_kicked_atoms": {"about": "In r²SCAN, before the kick. Bonds are judged by distance, up to 1.25 times the covalent radii's sum, but none is counted between a compound's cations, and only one for an H on a non-metal. Bader's charges scatter by about 0.1 e between like atoms.", "kicked_mass_Da": 35.5, "depth_of_the_Cl_under_the_highest_atom_Å": 0.0, "bonds_to_the_rest_Å": {"Cl–Mo": [2.26]}, "Bader_charges_e": {"the_kicked_Cl": -0.41, "mean_of_the_atoms_that_hold_it": {"Mo": 1.58}}, "the_slab's_moment_μB": 2.38}, "frozen_removal_energy": {"about": "The energy to take the kicked atoms far away with every atom frozen, theirs and the slab's, as single points on the r²SCAN structure. The slab and the free atoms are each neutral, and each the lowest that a few starting spins led to. The other methods start from r²SCAN's electronic states, and only rVV10 has long-range dispersion. Nothing relaxes, so it's more than a desorption energy.", "eV": {"r²SCAN": 3.48, "r²SCAN+rVV10": 3.59, "PBEsol": 3.92, "RPBE": 3.3}, "the_methods": "agree that it costs energy", "spread_eV": 0.62, "spread_%_of_r²SCAN's": 17.9, "moments_in_r²SCAN_μB": {"free Cl": 1, "the slab that is left": 3.35}, "note": "The slab that is left has 3.3 μB in PBEsol and 3.4 μB in RPBE."}, "trials_in_r²SCAN": [{"kick_eV": 3.374, "outcome": "Cl₄Mo leaves", "after_fs": 320, "steps_calculated": 89, "highest_rise_Å": 2.95, "kinetic_energy_along_the_normal_eV": 0.69, "binding_that_remains_eV": 0.08, "spare_eV": 0.59, "drift_of_the_total_energy_%_of_the_kick": 0.9}, {"kick_eV": 4.18, "outcome": "Cl₄Mo leaves", "after_fs": 293, "steps_calculated": 84, "highest_rise_Å": 2.8, "kinetic_energy_along_the_normal_eV": 0.55, "binding_that_remains_eV": 0.2, "spare_eV": 0.35, "drift_of_the_total_energy_%_of_the_kick": 0.1}, {"kick_eV": 4.653, "outcome": "Cl₄Mo leaves", "after_fs": 295, "steps_calculated": 86, "highest_rise_Å": 3.16, "kinetic_energy_along_the_normal_eV": 0.64, "binding_that_remains_eV": 0.56, "spare_eV": 0.12, "drift_of_the_total_energy_%_of_the_kick": -2.0}, {"kick_eV": 4.909, "outcome": "Cl, with MoCl₃ behind it, leaves", "after_fs": 158, "steps_calculated": 52, "highest_rise_Å": 3.97, "kinetic_energy_along_the_normal_eV": 0.6, "binding_that_remains_eV": 0.47, "spare_eV": 0.18, "drift_of_the_total_energy_%_of_the_kick": -1.0}, {"kick_eV": 5.179, "outcome": "Cl leaves", "after_fs": 109, "steps_calculated": 43, "highest_rise_Å": 3.57, "kinetic_energy_along_the_normal_eV": 0.95, "binding_that_remains_eV": 0.45, "spare_eV": 0.51, "drift_of_the_total_energy_%_of_the_kick": -0.1}], "the_slowest_flight_that_left": {"about": "In r²SCAN, after the kick of 3.374 eV. The rise, the kinetic energy and the pull are along the normal, for the centre of mass of the kicked atoms with any ligands that hung on them, less any that have broken away. Their moment is that within the PAW spheres, which hold only part of it.", "columns": ["fs", "rise_Å", "kinetic_energy_eV", "the_cell's_potential_energy_eV", "pull_back_eV_per_Å", "moment_μB"], "rows": [[14.0, 0.57, 2.58, 0.74, 2.16, 0.02], [26.87, 1.0, 1.61, 1.47, 2.25, 0.1], [50.47, 1.54, 0.45, 1.98, 2.15, 0.15], [134.77, 2.03, 0.96, 1.47, 1.82, 0.01], [241.89, 2.54, 1.0, 0.35, 1.75, 0.01]], "as_Cl₄Mo_comes_clear": {"angle_from_the_normal_deg": 22, "kinetic_energy_of_its_sideways_motion_eV": 0.11, "kinetic_energy_of_its_rotation_and_vibration_eV": 1.38, "kinetic_energy_of_the_slab_eV": 0.34, "largest_move_of_an_atom_of_the_slab_Å": 0.85}}, "tests_of_the_method": {"The frozen removal energy in r²SCAN on a shifted 4×4 mesh": {"eV": 3.48, "difference_eV": 0.0, "difference_%": -0.1}}, "structure": {"about": "In Å, with atoms counted from 0.", "cell": [[10.428, 0.0, 0.0], [-3.792, 8.044, 0.0], [0.0, 0.0, 28.2]], "symbols": ["Mo", "Mo", "Mo", "Mo", "Mo", "Mo", "Mo", "Mo", "Mo", "Mo", "Mo", "Mo", "Mo", "Mo", "Mo", "Mo", "Mo", "Mo", "Mo", "Mo", "Mo", "Mo", "Mo", "Mo", "Mo", "Mo", "Mo", "Mo", "Mo", "Mo", "Mo", "Mo", "Mo", "Mo", "Mo", "Mo", "Mo", "Mo", "Mo", "Mo", "Mo", "Mo", "Mo", "Mo", "Mo", "Mo", "Mo", "Mo", "Cl", "Cl", "Cl", "Cl", "Mo", "Cl", "Mo", "Mo", "Cl", "Mo", "Mo", "Mo", "Mo", "Mo", "Mo", "Cl", "Cl", "Cl", "Cl", "Mo", "Mo", "Mo", "Cl", "Cl"], "positions": [[-0.474, 4.692, 2.0], [0.0, 7.373, 2.0], [1.422, 0.67, 2.0], [1.896, 3.352, 2.0], [2.37, 6.033, 2.0], [4.266, 2.011, 2.0], [4.74, 4.692, 2.0], [5.214, 7.373, 2.0], [6.636, 0.67, 2.0], [7.11, 3.352, 2.0], [-2.844, 6.033, 2.0], [-0.948, 2.011, 2.0], [0.948, 5.362, 4.223], [5.214, 0.0, 4.223], [2.844, 1.341, 4.223], [3.318, 4.022, 4.223], [3.792, 6.703, 4.223], [5.688, 2.681, 4.223], [6.162, 5.362, 4.223], [0.0, 0.0, 4.223], [8.058, 1.341, 4.223], [-1.896, 4.022, 4.223], [-1.422, 6.703, 4.223], [0.474, 2.681, 4.223], [2.372, 6.015, 6.441], [6.625, 0.669, 6.466], [4.249, 2.017, 6.433], [4.753, 4.684, 6.449], [3.78, 6.704, 8.682], [8.103, 1.354, 8.725], [6.104, 5.334, 8.653], [-0.892, 2.071, 10.86], [7.103, 3.343, 6.459], [11.383, -1.991, 6.448], [8.996, -0.668, 6.459], [9.472, 1.998, 6.43], [8.56, 4.017, 8.608], [12.801, -1.351, 8.684], [10.405, 0.011, 8.685], [10.927, 2.697, 8.759], [11.878, 0.573, 10.956], [8.039, 8.721, 6.457], [12.321, 3.357, 6.444], [9.951, 4.675, 6.454], [10.434, 7.363, 6.451], [9.476, 9.342, 8.642], [11.888, 8.07, 8.633], [12.594, 6.039, 10.713], [7.765, 15.178, 15.569], [2.16, -1.444, 12.613], [11.727, 4.833, 12.747], [-4.072, 8.641, 12.716], [9.866, 4.686, 11.015], [-5.747, 7.58, 16.387], [5.705, 2.655, 8.718], [7.181, 3.401, 10.86], [8.754, 3.422, 12.858], [4.025, 1.782, 10.766], [13.761, 3.998, 8.713], [11.373, 5.389, 8.69], [9.885, 14.672, 14.919], [4.749, 4.694, 10.837], [3.068, 8.696, 10.958], [9.194, 9.939, 12.805], [7.136, -3.583, 15.693], [11.44, 14.004, 13.054], [7.158, 0.72, 13.569], [5.114, 7.313, 10.902], [-2.832, 5.981, 10.631], [1.963, 3.359, 10.853], [1.663, 11.114, 12.548], [11.421, 7.818, 11.968]], "held_atoms": [0, 1, 2, 3, 4, 5, 6, 7, 8, 9, 10, 11, 12, 13, 14, 15, 16, 17, 18, 19, 20, 21, 22, 23], "kicked_atoms": [53], "direction_of_the_kick": [0, 0, 1], "moves_of_over_0.2_Å_by_the_end_of_the_trial_at_3.374_eV": {"Mo 47": [0.16, 0.02, 0.15], "Cl 48": [-0.55, -0.27, 0.33], "Cl 49": [0.24, 0.09, -0.12], "Cl 53": [-2.48, -0.95, 2.59], "Mo 57": [0.2, 0.03, 0.15], "Mo 60": [-0.66, 0.31, 2.14], "Mo 62": [-0.21, -0.07, -0.43], "Cl 64": [0.88, 1.07, 1.03], "Cl 65": [-0.52, 0.17, -0.17], "Cl 66": [0.45, 0.04, 3.95], "Cl 70": [0.06, 0.19, 0.09], "Cl 71": [0.64, 0.2, 0.53]}}, "run_times": ["r²SCAN relaxation in VASP, 2 runs (72 atoms): 1,453 to 5,314 s each on 32 vCPUs (AMD EPYC).", "single point in VASP (r²SCAN), 10 runs (67 to 72 atoms): 458 to 8,412 s each on 32 vCPUs (AMD EPYC, Intel Xeon).", "single points of a free atom or molecule in VASP, in several spin states (r²SCAN), 5 runs (1 to 5 atoms): 31 to 1,677 s each on 16 vCPUs (AMD EPYC, Intel Xeon).", "a leg of a r²SCAN trajectory in VASP, 20 runs (72 atoms): 2,565 to 11,232 s each on 32 vCPUs (AMD EPYC, Intel Xeon).", "single points in VASP (r²SCAN, r²SCAN+rVV10, PBEsol, RPBE), 2 runs (71 to 72 atoms): 1,210 to 3,266 s each on 32 vCPUs (AMD EPYC).", "single points of a free atom or molecule in VASP, in several spin states (r²SCAN, r²SCAN+rVV10, PBEsol, RPBE) (1 atoms): 41 s on 16 vCPUs (AMD EPYC).", "r²SCAN single point in VASP, with Bader's charges by critic2 (72 atoms): 2,696 s on 32 vCPUs (AMD EPYC)."]}